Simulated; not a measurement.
{"formula": "Cs2Ac2ZrSe6", "space_group": "C2/m", "property": "point defect", "of": {"defect": "Cs vacancy"}, "method": {"name": "r²SCAN+rVV10 supercell at one k-point, searched from several starting structures in PBEsol, corrected for its size, and set against HSE06's band edges", "program": "VASP 6.6.1, with our DFT code for the band edges and the permittivity, and pydefect 0.10.1 for the correction", "known_error": "This sort of defect wasn't checked systematically, but donors' levels deeper than 0.1 eV were 0.4 eV from measured ones on average, and anion vacancies' 0.6 eV, and localised holes were up to 0.8 eV too deep; formation energies were 0.5 eV off for Schottky and Frenkel pairs, nearly all in halides, and a like calculation of neutral oxygen vacancies was 0.8 eV off."}, "notes": ["Charges from +1 to −1 were calculated, in a supercell of 55 atoms whose images lie 12.9 Å apart. There, at one mean-value k-point, away from Γ, VASP relaxed six defect structures with PBEsol, and then, with r²SCAN+rVV10, the best at each charge that the defect held. A relaxation stops, often at its first step in the second functional, once it is predicted to gain under 4 meV more in the first or 8 meV in the second, and that gain is counted. One that runs out of steps may have up to 50 meV left. The size correction (after Kumagai and Oba) uses a static permittivity of 6.8 to 16.9 by axis.", "The remaining notes are on the crystal's structure and ground state.", "The gap in r²SCAN+rVV10 is typically 20 to 30% too narrow, by our tests.", "With spin–orbit coupling a gap in r²SCAN+rVV10 is usually too narrow, so it needn't be nearer the real one than the gap without."], "caution": "Some of these results are doubtful; see the notes after them.", "structure": {"cell": {"a": 7.598, "b": 12.943, "c": 8.81, "beta": 107.26}, "sites": [["Cs", "4g", 0, 0.174, 0], ["Ac", "4h", 0, 0.334, 0.5], ["Zr", "2c", 0, 0, 0.5], ["Se", "4i", 0.2288, 0, 0.3124], ["Se", "8j", 0.2149, 0.149, 0.6884]], "relaxed_in": "r²SCAN+rVV10", "starting_structure": "a calculated one from the Alexandria database"}, "values": {"host_band_gap_eV": 2.68, "stable_charges": [1, 0, -1], "further_charges_may_be_stable": true, "transition_levels": [{"charges": "+1/0", "above_valence_band_eV": null, "below_conduction_band_eV": null}, {"charges": "0/-1", "above_valence_band_eV": 0.54, "below_conduction_band_eV": 2.15, "kind": "hole localised at the defect"}], "formation_energy_with_fermi_level_at_valence_band_top_eV": {"+1": 1.27, "0": 1.52, "-1": 2.06}, "formation_energy_with_fermi_level_in_mid_gap_eV": 0.72, "growth_for_these_energies": {"favours_the_defect": "most", "chemical_potentials_from_elements_at_0_K_eV": {"Cs": -2.18}, "in_equilibrium_with": ["the phases into which the crystal would decompose, in its place", "solid CsAcSe₂ from Alexandria", "solid AcSe₂ (structure by analogy)"]}, "opposite_growth": {"chemical_potentials_from_elements_at_0_K_eV": {"Cs": -1.57}, "in_equilibrium_with": ["the phases into which the crystal would decompose, in its place", "solid CsAcSe₂ from Alexandria", "solid Ac₂ZrSe₅ (structure by analogy)", "solid Cs₂ZrSe₃ from the Materials Project", "solid CsZr₂Se₄ from our own calculations"], "adds_to_formation_energy_eV": 0.62}, "unpaired_electrons": {"+1": 0, "0": 1, "-1": 0}, "capture_of_a_carrier": {"charge_before": 0, "captures": "electron", "zero_phonon_line_eV": 2.15, "relaxation_energy_eV": 0.88, "mean_phonon_energy_meV": 17, "huang_rhys_factor": 52.5, "classical_barrier_to_nonradiative_capture_eV": 0.46, "emission_peak_if_radiative_eV": 1.27, "emission_width_at_300_K_eV": 0.51}}, "ground_state": {"method": "r²SCAN+rVV10", "program": "our DFT code", "energy_above_hull_meV_per_atom": 68, "magnetic_order": "none"}, "notes_on_the_results": {"notes": ["Aligned by the mean electrostatic potential, HSE06's valence-band top lies 0.27 eV below r²SCAN+rVV10's, and its conduction-band bottom 0.23 eV above r²SCAN+rVV10's, whose gap is 2.18 eV with the supercell's settings. These values leave out spin–orbit coupling, which narrows the ground state's gap by 0.14 eV. Unless it is said below, a deep level stays put while those edges move, so its depth changes by that edge's shift.", "The level (+1/0) isn't settled, since if the localised hole comes out too deep, it comes out too near the valence band. The crossing (+1/−1) doesn't depend on that, and lies 0.39 eV above the valence-band top. At the level (0/−1) the hole is localised on a pair of Se that were 3.84 Å apart. Its energy is taken from the orbital that it empties, in the distorted cell with that orbital filled, since r²SCAN would spread it out, and moves with the valence-band top from r²SCAN to HSE06.", "At a charge of −1, its 6 nearest Se (at first 3.58 to 3.73 Å away) move about 0.05 Å outwards, and its 2 nearest Cs (at first 4.28 Å away) move about 0.35 Å inwards. At a charge of +1, its 6 nearest Se (at first 3.58 to 3.73 Å away) move by up to 0.1 Å outwards and 0.6 Å inwards, and its 2 nearest Cs (at first 4.28 Å away) move about 0.4 Å inwards, and two Se have formed a bond of 2.39 Å. At a charge of 0 the defect has the localised hole. It is shared by two Se, which close from 3.84 to 3.30 Å and hold 46% and 34% of its orbital.", "These energies put the crystal 68 meV per atom above its competing phases of other formulas, so it is taken as level with them, which narrows the chemical potentials' range or fixes them.", "At a charge of 0 the defect can capture an electron from the conduction-band bottom, which frees 2.15 eV. The atoms then move, by 7.9 amu^½ Å in mass-weighted distance, and give 0.88 eV to phonons, so the emission peaks at 1.27 eV. Of that relaxation, 0.20 eV is the correction for the cell's size, mostly for the ions' polarisation beyond it. The motion and its forces are only those within the cell. By the forces that set off that motion, the phonons' mean energy is 17 meV, and so the Huang–Rhys factor is 52. That makes the band 0.29 eV wide at half its height in the cold, and 0.51 eV at 300 K. The two states' parabolas cross 0.46 eV up, which is the classical barrier to capture without light. Any error in HSE06's gap passes into these energies. Stiff modes rule the phonons' mean energy, so the Huang–Rhys factor is a lower bound. In our tests in GaN, this method's emission peaks were 0.15 to 0.9 eV too low.", "With the Fermi level at the valence-band top, Ac on Cs's site and a distant vacancy of Ac together cost 1.8 eV less, so there this vacancy may turn into such a pair. By this method a hole also traps itself in the perfect crystal, by 0.20 eV, so no more than the rest of its depth binds it to the defect.", "These numbers aren't settled, and are only for information. Counted from the valence-band top, the runs put the level (+1/0) at 0.25 eV.", "With the Fermi level less than 0.62 eV below the conduction-band bottom its energy is below zero, so it would form until it had pushed the Fermi level back. No growth is in equilibrium with so unstable a crystal. Its own atoms' chemical potentials are on average 0.07 eV higher than those that are used, and one element's may be many times that, which would shift the formation energies, but not the levels.", "The charge 0 is stable by only 0.14 eV, which is within this method's error, so it may not be stable at all. HSE06 often makes so wide a gap too narrow, by a few tenths of an eV or, in the widest, by over 2 eV, so levels may lie further from one edge or both than is given, and one just inside the true gap may be missed. The edges' error also passes into the formation energies of charged states, and of those with a shallow or localised carrier."]}, "run_times": {"this_property": ["Our DFT code, r²SCAN single point, 2 runs (11 atoms): 26 s (3×3×3 k-mesh) and 26 s (100 k-points) on 4 vCPUs.", "Our DFT code, r²SCAN single point with band energies (11 atoms, 3×3×3 k-mesh, bands at 77 k-points): 9 s on 16 vCPUs (AMD EPYC).", "Our DFT code, r²SCAN single point with band energies, 2 runs (11 atoms): 16 s (3×3×3 k-mesh, bands at 10 k-points) and 47 s (48 k-points, bands at 4 k-points) on 4 vCPUs.", "Our DFT code, HSE06 single point with band energies (11 atoms, 3×3×3 k-mesh, bands at 3 k-points): 99 s on 32 vCPUs (AMD EPYC).", "Our DFT code, r²SCAN DFPT Γ-point phonons, permittivity and Born charges with their ground state (11 atoms, 45 k-points, 144-point k-mesh for the field's response in a reduced basis): 19 min on 16 vCPUs (Intel Xeon).", "pydefect, finite-size charge corrections, 12 runs: 2 to 3 s each on 4 vCPUs (AMD EPYC), summing to 30 s.", "Its runs, timed or not, include those on the perfect crystal, and any on an element, but not those behind its hull of competing phases."]}}